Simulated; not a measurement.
{"material": "amorphous SiO₂/largely crystalline HfO₂ with an oxide layer of 50% Bi and 50% La", "family": "dipole layers between amorphous silica and largely crystalline hafnia", "design": {"dopant": "La", "codopant": "Bi", "share": 50}, "added_cations_1e14_per_cm2": {"Bi": 3.63, "La": 3.63}, "method": "Learned potentials made this structure. NEP89 quenched the two films, and PET-MAD relaxed them, and then, with every mass set to 25 u, melted the middle of the stack at 5000 K, held it at 3200 K for 4.5 ps, cooled it to 1400 K in 9 ps and then to 100 K, and relaxed it. r²SCAN at 500 eV (PAW, Γ point, dipole correction) then relaxed it for up to 12 steps, towards 0.12 eV/Å. Atoms tagged 0 stayed where the potentials put them, and those tagged 2 moved as one body. The undoped stacks' and crystalline oxides' values were calculated beforehand in the DFT code, with the same PAW files. A threshold shift is the vacuum step of a blank, which is the same stack with a layer of HfO₂, less this stack's.", "check_against_measurements": "This method missed its check: for six elements, differences between mean shifts were 0.32 V off, where 0.25 was allowed and predicting no change gives 0.44. That supports a large change's direction, and not its size. The other quantities are unchecked. No measured shift was compared for Bi.", "limits": "There is no silicon channel, gate metal or fixed charge, and the layer was put at the interface by hand. The potentials have no explicit long-range electrostatics. PET-MAD's energies favour large dipoles more than r²SCAN's do, so it probably exaggerates differences between layers. The slab's free faces can set its gap. The melt's height is fixed by an assumed volume for each oxide, which the added thickness mostly repeats.", "note": "This is one small glass. Its step scatters from glass to glass by 0.6 to 1.2 V, depending on the layer, so only the mean of many is a prediction. A state's shares are as the DFT code divides it among the atoms, and another division would give other shares.", "zero_of_the_shifts": "The blank only adds HfO₂ to HfO₂, which should shift nothing, yet its vacuum step lies 0.26 ± 0.05 V from that of the stack with no layer, for an unknown cause. So the zero of these shifts is unsure by about that much, and those from the blank were mostly more negative than the measured ones.", "threshold_shift_of_all_cells_V": {"mean": -0.727, "standard_error": 0.077, "cells": 128, "mean_from_the_stack_with_no_layer": -0.463}, "r2SCAN": {"vacuum_step_hafnia_less_silica_eV": -0.803, "slab_gap_eV": 3.783, "highest_filled_state_shares": {"O": 0.95, "Si": 0.0, "Hf": 0.05, "La": 0.01, "Bi": 0.0}, "lowest_empty_state_shares": {"O": 0.45, "Si": 0.01, "Hf": 0.1, "La": 0.13, "Bi": 0.31}, "threshold_shift_V": -0.974, "largest_force_left_eV_per_angstrom": 0.093, "dopants": {"Bi": {"effective_coordination_number": 3.95, "oxygen_bond_angstrom": 2.21, "share_of_its_oxygens_on_Si": 0.67, "share_of_its_oxygens_on_Hf": 0.53}, "La": {"effective_coordination_number": 5.1, "oxygen_bond_angstrom": 2.409, "share_of_its_oxygens_on_Si": 0.25, "share_of_its_oxygens_on_Hf": 0.8}}, "Si_O_Si_bridges": 41, "oxygens_on_one_Si": 14, "O_O_bonds": 0}, "structure_from_the_learned_potentials": {"cell_angstrom": [10.5, 10.5, 30.0], "elements": "O O Si O Si Si Si O O O O Si O O O O O O O Si O Si O Si O Si Si O O Si O Si O O O O O Si O O Si O Si Si O O Si O O O O Si Si O O O Si O Si O O O O O O O O Si O Si Si O O O O O Hf O O Hf Hf Hf O O Hf O O O O O Hf O O Hf Hf Hf Hf O O O O O Hf O Hf O O O Hf O O O O O O O Hf Hf Hf Hf Hf O Hf Hf O O O O O O Hf O O Hf O O O Hf O O Hf O O O La O La O Bi O O O Bi O La O La Bi O O O O Bi O", "tags": "10101110010010010110101010010010010000111011101000000100111001110110001011212111111121122221121212111121122121122222111111212111111121111221111111111111111111111111", "positions_angstrom": [[3.404, 1.302, 9.998], [4.858, 1.587, 7.639], [4.896, 6.751, 9.509], [4.294, 5.002, 6.718], [10.36, 2.654, 11.992], [9.27, 9.159, 10.839], [5.379, 7.913, 18.1], [9.667, 4.363, 6.122], [8.791, 8.791, 8.265], [7.704, 9.119, 11.265], [9.619, 6.216, 7.785], [8.195, 3.984, 6.743], [4.19, 5.866, 10.631], [8.882, 0.385, 5.171], [7.023, 5.058, 6.387], [1.084, 1.686, 11.42], [2.601, 3.229, 5.906], [9.996, 9.109, 12.303], [8.393, 5.431, 15.714], [2.325, 1.642, 6.007], [9.589, 2.043, 13.264], [7.65, 1.052, 6.016], [9.919, 7.78, 10.151], [9.894, 7.629, 8.522], [0.495, 7.546, 14.177], [5.708, 5.776, 6.974], [1.197, 8.036, 6.246], [8.889, 1.532, 17.134], [0.794, 8.129, 7.843], [0.125, 5.529, 6.692], [9.093, 6.538, 12.802], [8.999, 10.402, 8.271], [2.305, 1.253, 7.61], [3.303, 0.595, 12.421], [0.942, 1.291, 5.264], [7.701, 0.554, 7.568], [5.988, 5.991, 8.562], [3.509, 1.893, 8.517], [5.212, 9.215, 12.225], [6.617, 6.952, 12.271], [3.806, 9.638, 12.915], [0.524, 9.231, 5.393], [6.323, 8.334, 11.463], [9.595, 7.968, 13.438], [2.659, 8.507, 12.853], [8.339, 3.732, 8.34], [7.772, 5.79, 12.192], [3.242, 3.494, 8.526], [4.696, 9.592, 7.083], [5.389, 7.23, 6.313], [7.774, 2.646, 5.964], [4.857, 0.524, 6.381], [4.173, 8.086, 6.99], [8.055, 5.232, 10.683], [3.883, 7.493, 8.484], [3.593, 0.827, 5.398], [8.18, 3.716, 9.989], [2.655, 7.31, 15.327], [2.111, 7.306, 13.828], [1.544, 5.079, 7.352], [6.196, 0.616, 5.483], [5.748, 8.015, 10.032], [0.536, 4.028, 12.563], [6.891, 2.866, 10.476], [0.556, 6.672, 5.625], [9.388, 0.006, 9.889], [4.24, 9.828, 14.448], [10.387, 0.167, 5.751], [2.803, 8.039, 6.13], [2.924, 4.26, 7.121], [2.695, 1.721, 11.411], [10.269, 0.291, 7.361], [5.214, 2.861, 21.44], [8.516, 1.163, 21.998], [6.245, 4.58, 23.006], [9.521, 7.696, 17.909], [1.97, 6.327, 23.982], [5.279, 6.327, 21.496], [5.358, 5.879, 15.545], [2.188, 6.287, 20.061], [8.317, 6.107, 17.659], [5.41, 3.81, 19.151], [3.845, 1.002, 16.71], [8.67, 7.936, 21.991], [9.655, 1.078, 23.76], [7.434, 3.289, 20.243], [0.96, 0.968, 20.992], [6.243, 1.08, 23.013], [8.441, 2.828, 24.107], [3.3, 8.078, 23.944], [7.133, 6.332, 22.387], [0.611, 7.837, 20.374], [9.722, 4.83, 18.09], [1.97, 9.824, 23.986], [4.225, 8.091, 22.094], [7.133, 2.829, 22.388], [1.654, 2.636, 20.302], [8.439, 6.322, 24.103], [8.256, 6.317, 19.834], [0.245, 10.332, 16.167], [4.843, 6.473, 18.575], [3.149, 8.084, 20.344], [9.657, 4.578, 23.747], [4.227, 2.742, 14.894], [0.291, 1.231, 17.609], [3.296, 1.076, 23.933], [0.218, 2.82, 23.044], [2.218, 9.966, 18.434], [7.133, 9.83, 22.391], [8.674, 4.641, 21.993], [2.795, 6.249, 22.125], [8.438, 9.824, 24.113], [0.218, 6.326, 23.047], [0.217, 9.824, 23.056], [6.242, 8.08, 23.014], [0.93, 4.573, 24.82], [4.253, 4.604, 22.153], [4.255, 1.08, 22.15], [5.134, 0.947, 15.112], [9.363, 4.332, 19.967], [2.882, 2.91, 16.429], [7.687, 9.585, 20.391], [9.655, 8.078, 23.756], [9.17, 8.254, 19.889], [3.298, 4.58, 23.932], [8.594, 8.639, 14.489], [4.211, 4.082, 17.474], [2.732, 9.798, 22.154], [6.874, 7.728, 17.389], [2.139, 6.528, 18.087], [3.644, 6.045, 16.754], [5.181, 9.847, 21.613], [0.93, 1.078, 24.829], [1.58, 9.709, 20.343], [5.314, 9.317, 18.882], [2.235, 4.751, 15.868], [10.151, 10.048, 19.112], [1.969, 2.825, 23.98], [0.929, 8.072, 24.828], [6.615, 10.332, 15.914], [4.117, 0.371, 18.574], [3.596, 4.541, 20.133], [0.846, 4.642, 20.468], [2.758, 2.886, 22.122], [8.785, 0.552, 14.916], [3.387, 1.081, 20.279], [1.029, 8.392, 16.955], [0.888, 2.468, 15.982], [5.877, 3.048, 12.338], [5.556, 1.889, 18.722], [10.096, 2.49, 19.444], [2.051, 2.304, 18.327], [6.195, 8.222, 15.316], [3.212, 3.223, 11.758], [0.154, 4.379, 14.886], [7.27, 4.547, 13.118], [7.998, 1.115, 19.312], [6.582, 4.241, 15.716], [6.821, 4.591, 17.889], [2.322, 5.903, 13.09], [4.466, 8.144, 16.747], [6.56, 1.581, 13.763], [2.219, 5.033, 11.193], [9.512, 3.036, 10.637]]}, "structure_after_r2SCAN": {"cell_angstrom": [10.5, 10.5, 30.0], "elements": "O O Si O Si Si Si O O O O Si O O O O O O O Si O Si O Si O Si Si O O Si O Si O O O O O Si O O Si O Si Si O O Si O O O O Si Si O O O Si O Si O O O O O O O O Si O Si Si O O O O O Hf O O Hf Hf Hf O O Hf O O O O O Hf O O Hf Hf Hf Hf O O O O O Hf O Hf O O O Hf O O O O O O O Hf Hf Hf Hf Hf O Hf Hf O O O O O O Hf O O Hf O O O Hf O O Hf O O O La O La O Bi O O O Bi O La O La Bi O O O O Bi O", "tags": "10101110010010010110101010010010010000111011101000000100111001110110001011212111111121122221121212111121122121122222111111212111111121111221111111111111111111111111", "positions_angstrom": [[3.431, 1.305, 9.986], [4.858, 1.587, 7.639], [4.982, 6.849, 9.504], [4.294, 5.002, 6.718], [10.487, 2.85, 11.989], [9.471, 9.258, 10.814], [6.14, 8.336, 17.873], [9.667, 4.363, 6.122], [8.791, 8.791, 8.265], [7.917, 9.214, 11.251], [9.619, 6.216, 7.785], [8.195, 3.984, 6.743], [4.337, 6.025, 10.702], [8.882, 0.385, 5.171], [7.023, 5.058, 6.387], [1.181, 1.853, 11.404], [2.601, 3.229, 5.906], [10.308, 9.298, 12.216], [9.163, 5.833, 15.538], [2.325, 1.642, 6.007], [9.865, 2.273, 13.349], [7.65, 1.052, 6.016], [10.036, 7.844, 10.132], [9.894, 7.629, 8.522], [0.919, 7.74, 14.101], [5.708, 5.776, 6.974], [1.197, 8.036, 6.246], [9.737, 1.898, 17.068], [0.794, 8.129, 7.843], [0.125, 5.529, 6.692], [9.405, 6.82, 12.687], [8.999, 10.402, 8.271], [2.305, 1.253, 7.61], [3.423, 0.76, 12.415], [0.942, 1.291, 5.264], [7.701, 0.554, 7.568], [5.988, 5.991, 8.562], [3.509, 1.893, 8.517], [5.452, 9.409, 12.089], [6.853, 7.08, 12.177], [4.086, 9.847, 12.839], [0.524, 9.231, 5.393], [6.517, 8.452, 11.359], [10.006, 8.16, 13.382], [3.006, 8.65, 12.71], [8.339, 3.732, 8.34], [8.107, 6.009, 12.122], [3.242, 3.494, 8.526], [4.696, 9.592, 7.083], [5.389, 7.23, 6.313], [7.774, 2.646, 5.964], [4.857, 0.524, 6.381], [4.173, 8.086, 6.99], [8.326, 5.424, 10.608], [3.883, 7.493, 8.484], [3.593, 0.827, 5.398], [8.236, 3.86, 9.995], [3.24, 7.611, 15.151], [2.522, 7.486, 13.732], [1.544, 5.079, 7.352], [6.196, 0.616, 5.483], [5.908, 8.103, 9.935], [0.71, 4.243, 12.452], [6.844, 3.222, 10.456], [0.556, 6.672, 5.625], [9.507, 0.072, 9.831], [4.59, 10.116, 14.343], [10.387, 0.167, 5.751], [2.803, 8.039, 6.13], [2.924, 4.26, 7.121], [2.79, 1.835, 11.386], [10.269, 0.291, 7.361], [6.188, 3.4, 21.282], [9.492, 1.707, 21.821], [7.23, 5.13, 22.834], [10.305, 8.257, 17.713], [2.956, 6.877, 23.81], [6.257, 6.872, 21.323], [6.079, 6.251, 15.327], [3.167, 6.796, 19.916], [9.119, 6.638, 17.47], [6.291, 4.336, 18.963], [4.732, 1.506, 16.576], [9.662, 8.474, 21.817], [10.641, 1.628, 23.588], [8.38, 3.863, 20.091], [1.911, 1.504, 20.834], [7.229, 1.63, 22.841], [9.427, 3.378, 23.935], [4.285, 8.628, 23.772], [8.118, 6.882, 22.215], [1.563, 8.346, 20.14], [10.572, 5.377, 17.859], [2.956, 10.374, 23.814], [5.214, 8.644, 21.923], [8.119, 3.379, 22.216], [2.594, 3.174, 20.165], [9.425, 6.872, 23.931], [9.145, 6.849, 19.65], [1.078, 10.73, 16.094], [5.658, 6.905, 18.43], [4.099, 8.631, 20.18], [10.643, 5.128, 23.575], [4.715, 3.102, 14.608], [1.175, 1.641, 17.557], [4.281, 1.626, 23.761], [1.204, 3.37, 22.872], [3.131, 10.512, 18.296], [8.119, 10.38, 22.219], [9.667, 5.194, 21.816], [3.787, 6.793, 21.963], [9.424, 10.374, 23.941], [1.203, 6.876, 22.875], [1.203, 10.374, 22.883], [7.228, 8.63, 22.842], [1.916, 5.123, 24.648], [5.24, 5.144, 21.998], [5.231, 1.628, 21.978], [5.619, 1.269, 14.738], [10.306, 4.885, 19.767], [3.647, 3.332, 16.296], [8.624, 10.1, 20.228], [10.641, 8.628, 23.584], [10.101, 8.775, 19.714], [4.283, 5.13, 23.76], [9.085, 8.85, 14.491], [5.055, 4.499, 17.294], [3.723, 10.348, 21.99], [7.581, 8.139, 17.047], [2.982, 6.941, 17.958], [4.401, 6.411, 16.574], [6.168, 10.4, 21.423], [1.916, 1.628, 24.657], [2.54, 10.23, 20.214], [6.194, 9.762, 18.618], [2.964, 5.147, 15.792], [11.092, 10.552, 18.99], [2.955, 3.375, 23.808], [1.914, 8.622, 24.655], [7.197, 10.761, 15.483], [5.073, 0.884, 18.413], [4.518, 5.037, 19.988], [1.782, 5.191, 20.282], [3.735, 3.425, 21.962], [9.542, 0.744, 15.014], [4.345, 1.617, 20.115], [1.968, 8.853, 16.925], [1.681, 2.834, 15.876], [5.872, 3.641, 12.301], [6.5, 2.395, 18.573], [11.002, 3.031, 19.287], [2.904, 2.764, 18.203], [6.793, 8.595, 15.025], [3.344, 3.343, 11.65], [0.829, 4.717, 14.863], [7.707, 4.788, 13.106], [8.886, 1.68, 19.224], [7.376, 4.654, 15.531], [7.663, 5.119, 17.717], [2.575, 6.016, 13.072], [5.111, 8.516, 16.59], [6.581, 1.88, 13.119], [2.351, 5.18, 11.139], [9.524, 3.117, 10.69]]}, "run_times": ["melt and quench of 2 cells with the learned potential PET-MAD, 64 runs (164 atoms): 2,328 to 7,603 s each on 4 vCPUs (AMD EPYC, Intel Xeon).", "r²SCAN relaxation, 128 runs (164 atoms): 131 to 1,027 s each on 16 vCPUs (AMD EPYC, Intel Xeon).", "HSE06 single point, 4 runs (164 atoms): 417 to 1,067 s each on 16 vCPUs (AMD EPYC, Intel Xeon)."]}